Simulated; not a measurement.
{"series": "Exchange of iPr-amd in M(iPr-amd) with H2O, in the gas", "what_changes": "the central atom, M", "about": "These values are gathered from the members' own records, and the series may have further members that aren't given here. A pair of members is compared in the methods that have both. The methods disagree on it if two put it in opposite orders, each by more than any stated margin, and it's otherwise too close to tell if one is within that margin. Signs are counted likewise. A percentage is null where the mean size is within the margin. Agreement between methods doesn't show that they're right.", "quantities": [{"quantity": "the reaction's enthalpy at 298 K, in kJ/mol", "methods_and_checks": ["Single points, in Gaussian bases, on PBE0-D3(BJ) structures, with shared vibrational and spin–orbit terms. CCSD(T) is in a triple-zeta basis, with MP2's correction to quadruple zeta. A member may never have been made. The check that follows covers only the members that are marked as within it. On 30 measured exchange enthalpies (nearly all the mean, per ligand, of replacing all of a centre's halides, methyls or hydrides with HF or water), ωB97M-V is off by a mean of 5 kJ/mol (11%), and passes the marks that were set beforehand."], "members": [{"member": "Li(iPr-amd)", "ωB97M-V": 33.5, "PBE0-D3(BJ)": 39.6, "r²SCAN-D4": 37.4, "ωB97M(2)": 35.4, "CCSD(T)": 39.6}, {"member": "Cu(iPr-amd)", "note": "ωB97M-V's reaction energy is 25 kJ/mol below CCSD(T)'s 68 (both electronic), so the main value is unsure. CCSD(T) is unsure for Cu(OH), whose T1 diagnostic is 0.041.", "ωB97M-V": 45.3, "PBE0-D3(BJ)": 47.6, "r²SCAN-D4": 43.8, "ωB97M(2)": 54.6, "CCSD(T)": 70.6}, {"member": "Ag(iPr-amd)", "ωB97M-V": 54.5, "PBE0-D3(BJ)": 55.5, "r²SCAN-D4": 54.1, "ωB97M(2)": 60.2, "CCSD(T)": 66.6}, {"member": "Ga(iPr-amd)", "ωB97M-V": -11.1, "PBE0-D3(BJ)": -4.0, "r²SCAN-D4": -6.7, "ωB97M(2)": -7.6, "CCSD(T)": -1.9}, {"member": "In(iPr-amd)", "ωB97M-V": 15.6, "PBE0-D3(BJ)": 19.1, "r²SCAN-D4": 17.4, "ωB97M(2)": 19.1, "CCSD(T)": 24.6}], "agreement": {"margin": 4.0, "all methods": {"on_each_member's_sign": {"agree": 4, "disagree": 0, "too_close_to_tell": 1}, "on_each_pair's_order": {"agree": 9, "disagree": 0, "too_close_to_tell": 1}}, "PBE0-D3(BJ) against ωB97M-V": {"on_each_member's_sign": {"agree": 4, "disagree": 0, "too_close_to_tell": 1}, "on_each_pair's_order": {"agree": 10, "disagree": 0}, "mean_difference": 4.0, "mean_absolute_difference_as_percent_of_the_mean_size": 12.5, "mean_absolute_difference_in_changes_between_members_as_percent_of_their_mean_size": 9.9}, "r²SCAN-D4 against ωB97M-V": {"on_each_member's_sign": {"agree": 5, "disagree": 0}, "on_each_pair's_order": {"agree": 10, "disagree": 0}, "mean_difference": 1.64, "mean_absolute_difference_as_percent_of_the_mean_size": 7.5, "mean_absolute_difference_in_changes_between_members_as_percent_of_their_mean_size": 10.0}, "ωB97M(2) against ωB97M-V": {"on_each_member's_sign": {"agree": 5, "disagree": 0}, "on_each_pair's_order": {"agree": 10, "disagree": 0}, "mean_difference": 4.78, "mean_absolute_difference_as_percent_of_the_mean_size": 14.9, "mean_absolute_difference_in_changes_between_members_as_percent_of_their_mean_size": 10.6}, "CCSD(T) against ωB97M-V": {"on_each_member's_sign": {"agree": 4, "disagree": 0, "too_close_to_tell": 1}, "on_each_pair's_order": {"agree": 9, "disagree": 0, "too_close_to_tell": 1}, "mean_difference": 12.3, "mean_absolute_difference_as_percent_of_the_mean_size": 38.6, "mean_absolute_difference_in_changes_between_members_as_percent_of_their_mean_size": 25.8}}}, {"quantity": "the saddle point's enthalpy over the separate reactants at 298 K, in kJ/mol", "methods_and_checks": ["Single points, in Gaussian bases, on PBE0-D3(BJ) structures, with shared vibrational and spin–orbit terms. CCSD(T) is in a triple-zeta basis, with MP2's correction to quadruple zeta. A member may never have been made. The check that follows covers only the members that are marked as within it. A check on 9 measured activation energies (of β-hydride elimination from alkyls of B, Al and Ga, and of the decay of SiH4, Si2H6 and GeH4) missed its marks, as only 5 gave a saddle in PBE0. With ωB97M-V added for such saddles, 9 of the same cases give one, and ωB97M-V is off by a mean of 10 kJ/mol (6.3%), and most on Si2H6, whose saddle lies under its products. Its changes between like molecules are 83% off, and too few are clear for a verdict. Any complex of the two reactants isn't calculated here. Where a Lewis acid meets a base such as NH3 or H2O, the barrier from their complex can be higher by 100 kJ/mol or more."], "members": [{"member": "Li(iPr-amd)", "note": "The saddle lies below the separate reactants, which first bind to each other. In enthalpy the saddle lies below the separate products, so parting those takes more than this barrier.", "ωB97M-V": -63.6, "PBE0-D3(BJ)": -70.1, "r²SCAN-D4": -71.8, "ωB97M(2)": -63.3, "CCSD(T)": -64.0}, {"member": "Ag(iPr-amd)", "note": "The saddle lies below the separate reactants, which first bind to each other. In enthalpy the saddle lies below the separate products, so parting those takes more than this barrier.", "ωB97M-V": -59.6, "PBE0-D3(BJ)": -65.7, "r²SCAN-D4": -73.1, "ωB97M(2)": -59.4, "CCSD(T)": -57.2}, {"member": "Ga(iPr-amd)", "note": "The saddle lies below the separate reactants, which first bind to each other. In enthalpy the saddle lies below the separate products, so parting those takes more than this barrier.", "ωB97M-V": -18.3, "PBE0-D3(BJ)": -23.1, "r²SCAN-D4": -28.2, "ωB97M(2)": -15.9, "CCSD(T)": -14.4}, {"member": "In(iPr-amd)", "note": "The saddle lies below the separate reactants, which first bind to each other. In enthalpy the saddle lies below the separate products, so parting those takes more than this barrier.", "ωB97M-V": -21.2, "PBE0-D3(BJ)": -27.3, "r²SCAN-D4": -33.0, "ωB97M(2)": -18.4, "CCSD(T)": -17.2}], "agreement": {"margin": 4.0, "all methods": {"on_each_member's_sign": {"agree": 4, "disagree": 0}, "on_each_pair's_order": {"agree": 4, "disagree": 0, "too_close_to_tell": 2}}, "PBE0-D3(BJ) against ωB97M-V": {"on_each_member's_sign": {"agree": 4, "disagree": 0}, "on_each_pair's_order": {"agree": 4, "disagree": 0, "too_close_to_tell": 2}, "mean_difference": -5.87, "mean_absolute_difference_as_percent_of_the_mean_size": 14.4, "mean_absolute_difference_in_changes_between_members_as_percent_of_their_mean_size": 2.9}, "r²SCAN-D4 against ωB97M-V": {"on_each_member's_sign": {"agree": 4, "disagree": 0}, "on_each_pair's_order": {"agree": 4, "disagree": 0, "too_close_to_tell": 2}, "mean_difference": -10.8, "mean_absolute_difference_as_percent_of_the_mean_size": 26.7, "mean_absolute_difference_in_changes_between_members_as_percent_of_their_mean_size": 10.2}, "ωB97M(2) against ωB97M-V": {"on_each_member's_sign": {"agree": 4, "disagree": 0}, "on_each_pair's_order": {"agree": 4, "disagree": 0, "too_close_to_tell": 2}, "mean_difference": 1.43, "mean_absolute_difference_as_percent_of_the_mean_size": 3.5, "mean_absolute_difference_in_changes_between_members_as_percent_of_their_mean_size": 5.7}, "CCSD(T) against ωB97M-V": {"on_each_member's_sign": {"agree": 4, "disagree": 0}, "on_each_pair's_order": {"agree": 4, "disagree": 0, "too_close_to_tell": 2}, "mean_difference": 2.48, "mean_absolute_difference_as_percent_of_the_mean_size": 6.6, "mean_absolute_difference_in_changes_between_members_as_percent_of_their_mean_size": 8.4}}}]}